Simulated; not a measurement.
{"step": "CCHC(C)O* + O* → CCC(C)O* + OH*", "face": "Mo(110)", "about": "Part of a network of reactions for the thermal atomic layer deposition of Mo on itself. The slab was cut from the crystal at rev-vdW-DF2's lattice (a = 3.149 Å), and is 6.7 Å thick, with its lowest 50% of atoms held. In rev-vdW-DF2's tests of this slab with Cl, CO and an adatom, a finer k-mesh than the energies' moved an energy of adsorption by up to 0.03 eV (1.5%), a wider cell (where the site was the same) by 0.02 eV (0.8%), and more held layers by 0.02 eV (0.9%), where the percentages are of those energies' mean size. ", "method": "Plane-wave PAW DFT in our DFT code. rev-vdW-DF2 made the structures and vibrations, from starts that learned potentials proposed, and r²SCAN+rVV10, optB88-vdW and RPBE are single points on those structures. optB88-vdW is close kin to rev-vdW-DF2, so their agreement shows little, and RPBE has no dispersion, so it binds large fragments too weakly. A star marks what is adsorbed. Each fragment is alone in its cell on a clean face, where a film that grows is crowded and rough. Energies are electronic, with no zero-point energy unless they say so. The slab is Mo64, with its lowest 32 atoms held, in a cell of 1.12 nm² by 22.5 Å, with a dipole correction. Its k-mesh is 2×2 shifted for structures and 3×3 for energies, which are extrapolated from a Gaussian smearing of 0.2 eV. Each energy had a search for lower electronic states. rev-vdW-DF2's also tested for a magnet, and the other methods have spin only where it found one. Wavenumbers are with the slab held still, so by the reduced mass the stretch of a bond to one of its atoms is too low, by up to about half where that atom is much the lighter. Reactants and products are each at their lowest found, and apart, from runs that aren't among those timed here. Atoms count as bonded within 1.22 times the sum of their covalent radii plus 0.1 Å, and hollows of different stacking aren't told apart.", "search": "The learned potential PET-MAD began 18 scans and 40 guesses with the bonds half made, and refined the lowest, which it also tried at 24 other places. Another learned potential climbed from 32 copies of the lowest tops. DFT tried 4 of the lowest paths, and a lower one may exist. Moves between sites and conformers are taken to be faster than the step. One calculator jumped between all these structures, which is the likely cause of any warning on its trajectory's energy.", "known_errors": ["Against 15 barriers of small molecules on Ru, Rh, Ir and NiAl, derived from measurements (three are those of functionals that match molecular beams, one of them RPBE), the mean absolute error was 0.41 eV (46% of the mean size) in rev-vdW-DF2, 0.50 (55%) in r²SCAN+rVV10, 0.35 (39%) in optB88-vdW and 0.16 (18%) in RPBE. On average rev-vdW-DF2 put the 7 from the gas 0.56 eV (77%) too low, the 5 splittings on the surface 0.29 eV (31%) too low and the 3 recombinations 0.28 eV (22%) too high. In rev-vdW-DF2, 29 differences between them of over 0.2 eV (0.87 on average) were 58% off, and 86% had the right sign. So rev-vdW-DF2 missed our pass mark (0.2 eV and 25%, with differences under 50% off and 85% right in sign). RPBE met it. Trends between faces are barely tested. No measured case had a halogen, a precursor or a large ligand, or was on Mo or a silicide.", "A random 162 steps were searched again on PET-MAD alone, about three times as hard and from another seed. In rev-vdW-DF2 its top was over 0.1 eV lower (about 14% of a typical barrier) in 24, and that much higher in 11. Only 10 of the lower ones were converged saddles that lead to the products, and those were at most 0.5 eV lower.", "As a test of the program alone, VASP made r²SCAN+rVV10 single points on the same structures for 1099 steps of smaller fragments without spin. Its barriers differed from our DFT code's by a mean 0.004 eV (0.6% of their mean size), and by at most 0.03."], "outcome": "The top is a saddle that was converged on DFT's forces, with a negative curvature along its mode. DFT relaxations from its two sides gave the structures before and after it. Those could stop at 0.05 eV/Å, so either may be a shelf and no true minimum.", "top_above_the_reactants_eV": {"rev-vdW-DF2": 2.09, "r²SCAN+rVV10": 2.1, "optB88-vdW": 2.19, "RPBE": 2.29, "range": "0.20 eV, 9% of their mean size (0.10 eV without RPBE)"}, "reaction_energy_eV": {"rev-vdW-DF2": 1.17, "r²SCAN+rVV10": 1.13, "optB88-vdW": 1.25, "RPBE": 1.37, "range": "0.24 eV, 20% of their mean size (0.12 eV without RPBE)", "signs": "agree"}, "rates": {"about": "By transition-state theory, at kT/h over the highest in free energy of the top and the two sides, with no tunnelling, diffusion or count of equivalent paths. Where two fragments meet, a constant is per site, and is to be multiplied by both coverages. The adsorbate's atoms vibrate harmonically on a rigid slab, with imaginary modes and those under 50 cm⁻¹ raised to that, which understates the entropy of what is loosely bound.", "°C": [200, 300, 400], "forward": {"rev-vdW-DF2_zero_point_change_to_the_top_eV": -0.15, "rev-vdW-DF2_prefactor_over_the_top_at_300_°C_per_s": "6.8e+12", "log10_rate_constant_per_s": {"rev-vdW-DF2": [-7.9, -4.2, -1.7], "r²SCAN+rVV10": [-8.0, -4.3, -1.7], "optB88-vdW": [-8.9, -5.1, -2.3], "RPBE": [-10.0, -6.0, -3.1], "range": [2.1, 1.8, 1.4], "range_without_RPBE": [1.0, 0.9, 0.6]}}, "backward": {"rev-vdW-DF2_zero_point_change_to_the_top_eV": -0.12, "rev-vdW-DF2_prefactor_over_the_top_at_300_°C_per_s": "5.9e+12", "log10_rate_constant_per_s": {"rev-vdW-DF2": [4.3, 5.8, 6.8], "r²SCAN+rVV10": [3.7, 5.3, 6.4], "optB88-vdW": [4.1, 5.6, 6.7], "RPBE": [4.2, 5.7, 6.8], "range": [0.6, 0.5, 0.4], "range_without_RPBE": [0.6, 0.5, 0.4]}}}, "in_rev-vdW-DF2": {"apart": {"CCHC(C)O*": "C to 3 Mo (×2); C to 1 Mo; C to 2 Mo; O to 1 Mo", "O*": "O to 3 Mo", "CCC(C)O*": "C to 3 Mo (×4); O to 2 Mo", "OH*": "O to 3 Mo"}, "along_the_path": {"before": {"eV_against_the_top_on_the_structures_mesh": -1.39, "parting_C2–H3_Å": 1.1, "forming_H3–O7_Å": 2.48, "bonded": "C to 2 Mo (×2); C to 1 Mo; C to 3 Mo; O to 2 Mo; O to 3 Mo"}, "top": {"eV_against_the_top_on_the_structures_mesh": 0.0, "parting_C2–H3_Å": 1.56, "forming_H3–O7_Å": 1.17, "bonded": "C to 3 Mo (×2); C to 2 Mo (×2); H to 1 Mo; O to 2 Mo; O to 3 Mo"}, "after": {"eV_against_the_top_on_the_structures_mesh": -0.45, "parting_C2–H3_Å": 2.83, "forming_H3–O7_Å": 0.97, "bonded": "C to 3 Mo (×2); C to 2 Mo (×2); O to 2 Mo; O to 3 Mo"}}, "at_the_top": {"bonds_to_the_slab_Å": {"C1–Mo(s)": [2.0, 2.2, 2.43], "C2–Mo(s)": [2.26, 2.4], "H3–Mo(s)": [2.17], "C4–Mo(s)": [2.24, 2.54], "C5–Mo(s)": [2.04, 2.18, 2.31], "O6–Mo(s)": [2.14, 2.23], "O7–Mo(s)": [2.09, 2.1, 2.31]}, "own_bonds_Å": {"C1–C2": 1.39, "C2–C4": 1.48, "C4–C5": 1.44, "C4–O6": 1.39, "H3–O7": 1.17}, "bader_charge_e": -3.18, "bader_charges_e": {"C1": -0.69, "C2": -0.41, "H3": 0.46, "C4": 0.41, "C5": -0.78, "O6": -1.05, "O7": -1.13}, "work_function_eV": {"clean": 4.84, "with_it": 5.02}, "d_band_centre_of_the_bonded_atoms_when_clean_eV": -0.21, "largest_move_of_a_slab_atom_Å": 0.17, "wavenumbers_cm-1": "1334i 188 240 266 312 361 380 408 448 475 495 506 598 610 659 858 1022 1103 1159 1265 1383", "structure_Å": "C1 0.00 0.00 1.49; C2 0.07 1.32 1.89; H3 1.34 2.23 1.97; C4 -1.05 2.29 1.87; C5 -2.39 2.02 1.42; O6 -0.71 3.63 1.81; O7 2.03 3.00 1.43; Mo(s) 1.70 1.12 0.15; Mo(s) -1.04 1.17 -0.06; Mo(s) -0.14 -1.43 0.10; Mo(s) -1.99 3.88 0.12; Mo(s) -3.75 1.21 0.14; Mo(s) 0.68 3.89 0.09; Mo(s) 3.48 3.71 0.10"}}, "run_times": ["a search for a fragment's poses with the learned potential PET-MAD (70 atoms): 447 s on 16 vCPUs (AMD EPYC).", "a search for a step's saddles with the learned potential PET-MAD (71 atoms): 1,117 s on 16 vCPUs (AMD EPYC).", "rev-vdW-DF2 search for a saddle and its ends in our DFT code, with the learned potential PET-MAD choosing the steps, 2 runs (71 atoms): 772 to 1,092 s each on 16 vCPUs (AMD EPYC).", "rev-vdW-DF2 relaxation of a slab in our DFT code (64 atoms): 29 s on 16 vCPUs (AMD EPYC).", "rev-vdW-DF2 single point on a slab in our DFT code, with a search for lower electronic states, 3 runs (64 to 71 atoms): 19 to 391 s each on 16 vCPUs (AMD EPYC).", "r²SCAN+rVV10 single point on a slab in our DFT code, with a search for lower electronic states, 2 runs (64 to 71 atoms): 123 to 213 s each on 16 vCPUs (AMD EPYC).", "optB88-vdW single point on a slab in our DFT code, with a search for lower electronic states, 2 runs (64 to 71 atoms): 37 to 88 s each on 16 vCPUs (AMD EPYC).", "RPBE single point on a slab in our DFT code, with a search for lower electronic states, 2 runs (64 to 71 atoms): 32 to 54 s each on 16 vCPUs (AMD EPYC).", "searches for saddles and their ends with a learned potential, and not DFT (71 atoms): 13 s on one shared H100.", "rev-vdW-DF2 force constants of an adsorbate by finite differences in our DFT code, 2 runs (71 atoms): 334 to 475 s each on 16 vCPUs (AMD EPYC, Intel Xeon)."]}